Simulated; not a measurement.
{"formula": "Rh5Ga2Si", "space_group": "Pbam", "property": "Bader charges", "method": {"name": "r²SCAN, with Bader's analysis of the density", "program": "our DFT code", "known_error": "In our tests on over 100 crystals, our DFT code's and VASP's mean charges of an element differed by 0.01 e in the median, and by about 0.3 e at most, in perchlorates, where our DFT code's match a calculation with all the electrons."}, "notes": ["Sites are numbered by element in the order of the structure's list, and are given only where an element's atoms differ by 0.05 e or more.", "A Bader charge is not an oxidation state: in a salt it's usually smaller, and in an alloy it also counts how the atoms share the space.", "Our own script averages the atoms' charges, and gives any maximum of the density on a bond between two like atoms of a non-metal or metalloid to those atoms.", "Electrons between the atoms, as in an electride, count as an atom's unless the density has a maximum there."], "values": {"mean_charges_e": {"Rh": -0.49, "Ga": 0.71, "Si": 1.06}, "charges_of_unlike_sites_e": {"Rh1": -0.43, "Rh2": -0.46, "Rh3": -0.56}, "mean_basin_volumes_Å3": {"Rh": 15.5, "Ga": 10.5, "Si": 9.2}}, "structure": {"cell": {"a": 5.272, "b": 10.067, "c": 4.055}, "sites": [["Rh", "2a", 0, 0, 0], ["Rh", "4g", 0.1354, 0.276, 0], ["Rh", "4h", 0.163, 0.6058, 0.5], ["Ga", "4h", 0.1328, 0.8593, 0.5], ["Si", "2c", 0, 0.5, 0]], "relaxed_in": "r²SCAN", "starting_structure": "a calculated one from the Alexandria database"}, "ground_state": {"method": "r²SCAN", "program": "our DFT code", "energy_above_hull_meV_per_atom": 0, "magnetic_order": "none"}, "run_times": {"this_property": ["Our DFT code, r²SCAN single point with Bader charges (16 atoms, 400 k-points): 28 s on 16 vCPUs (AMD EPYC)."]}}